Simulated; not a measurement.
{"formula": "MoN", "space_group": "P6_3mc", "property": "relaxed structure and ground state", "method": {"name": "LDA", "program": "dft", "in_general": "The crystal is relaxed with density functional theory in a plane-wave PAW code, using LDA, the local density approximation, with spin. DFT starts from a learned potential's guess (PET-MAD or PET-OMat) where that lies near the starting structure, and from the starting structure too where the guess goes far. A few collinear magnetic orders are tried wherever a moment survives, and the relaxation keeps the starting symmetry unless such an order lowers it. All this is at 0 K, for perfectly ordered crystals, without zero-point energy, spin–orbit coupling, a Hubbard U or long-range dispersion forces.", "caveats": ["Its PAW files were made for PBE, and in tests two programs' LDA formation energies typically differed by 0.01 eV per atom, and by 0.02 in oxides."]}, "structure": {"cell": {"a": 5.65, "c": 5.591}, "sites": [["Mo", "2a", 0, 0, 0], ["Mo", "6c", 0.49, 0.51, 0.0063], ["N", "2b", "1/3", "2/3", 0.7367], ["N", "6c", 0.1666, 0.8334, 0.2611]], "relaxed_in": "LDA", "starting_structure": "a measured one from the Crystallography Open Database", "before_relaxation": {"space_group": "P6_3mc", "cell": {"a": 5.737, "c": 5.619}, "sites": [["Mo", "2a", 0, 0, 0], ["Mo", "6c", 0.4885, 0.5115, 0], ["N", "2b", "1/3", "2/3", 0.73], ["N", "6c", 0.1676, 0.8324, 0.2575]]}}, "values": {"volume_Å3_per_atom": 9.66, "density_g_per_cm3": 9.45, "formation_energy_eV_per_atom": -0.812, "band_gap_eV": 0.0, "magnetic_order": "none"}, "measured": ["Measured at an unlisted temperature: a = 5.737 Å and c = 5.619 Å (Bull et al., Journal of Solid State Chemistry 177, 1488, 2004; COD 1532798). The relaxed volume is 3.5% smaller. In the measured cell, the relaxed fractional coordinates put every atom within 0.03 Å of its measured place."], "notes_on_the_results": {"notes": ["Relaxed MoN: space group P6_3mc, 16 atoms in the primitive cell, 9.66 Å³ per atom, 9.45 g/cm³", "Neighbours: Mo1 has 6 N (3 at 2.11 and 3 at 2.19 Å) and 8 Mo (2 at 2.80 and 6 at 2.83 Å) [MoN₆ octahedron, angles 80 to 98°]. Mo2 has 6 N at 2.13 to 2.17 Å and 8 Mo at 2.66 to 2.99 Å [MoN₆ octahedron, angles 81 to 103°]. N1 has 6 Mo (3 at 2.15 and 3 at 2.16 Å). N2 has 6 Mo at 2.11 to 2.19 Å.", "Formation energy: −0.812 eV per atom, from bcc Mo (space group Im-3m) and N₂ molecules.", "Magnetism: no moments. No lower state came from starting with parallel spins.", "Band gap (LDA): none, so it is a metal. The density of states at the Fermi level, averaged over about 0.1 eV, is 0.37 per eV per atom."]}, "run_times": {"this_calculation": ["LDA single point, 4 runs (16 atoms): from 6 s (4×4×4 k-mesh, spin-polarised) to 11 s (7×7×7 k-mesh, spin-polarised, light settings) on 4 vCPUs (AMD EPYC), summing to 34 s.", "LDA relaxation (16 atoms, 7×7×7 k-mesh, 9 steps): 22 s on 4 vCPUs (AMD EPYC).", "LDA relaxation (16 atoms, 9×9×9 k-mesh, 6 steps): 26 s on 16 vCPUs (Intel Xeon).", "LDA single point with band energies (16 atoms, 7×7×7 k-mesh, bands at 133 k-points): 8 s on 16 vCPUs (AMD EPYC).", "Together these used 13 vCPU-minutes."]}}